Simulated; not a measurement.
{"material": "amorphous SiO₂/largely crystalline HfO₂ with an oxide layer of 50% Ce and 50% Cs, at 3.6×10¹⁴ cations/cm²", "family": "thinner and thicker dipole layers between amorphous silica and largely crystalline hafnia", "design": {"dopant": "Ce", "codopant": "Cs", "share": 50, "cations": 4}, "added_cations_1e14_per_cm2": {"Ce": 1.81, "Cs": 1.81}, "method": "Learned potentials made this structure. NEP89 quenched the two films, and PET-MAD relaxed them, and then, with every mass set to 25 u, melted the middle of the stack at 5000 K, held it at 3200 K for 4.5 ps, cooled it to 1400 K in 9 ps and then to 100 K, and relaxed it. r²SCAN at 500 eV (PAW, Γ point, dipole correction) then relaxed it for up to 12 steps, towards 0.12 eV/Å. Atoms tagged 0 stayed where the potentials put them, and those tagged 2 moved as one body. The undoped stacks' and crystalline oxides' values were calculated beforehand in the DFT code, with the same PAW files. A threshold shift is the vacuum step of a blank, which is the same stack with a layer of HfO₂, less this stack's. The blank's layer has as many cations as this one. What HSE06 adds to the blank is taken from a blank with eight. No cell was tested for whether bonds still join the silica to the hafnia.", "check_against_measurements": "At this dose the method failed its check. With La, Al and Y, mean shifts from the blank were 0.165 V off, where predicting no shift gives 0.166, though the three came out in the measured order. From the stack with no layer, which wasn't the check's zero, they were 0.05 V off. The measured values were interpolated or scaled from other doses, and the other elements and quantities are unchecked at this one. No measured shift was compared for Ce. No measured shift was compared for Cs.", "limits": "There is no silicon channel, gate metal or fixed charge, and the layer was put at the interface by hand. The potentials have no explicit long-range electrostatics. PET-MAD's energies favour large dipoles more than r²SCAN's do, so it probably exaggerates differences between layers. The slab's free faces can set its gap. The melt's height is fixed by an assumed volume for each oxide, which the added thickness mostly repeats.", "note": "This is one small glass. Its step scatters from glass to glass by 0.6 to 1.2 V, depending on the layer, so only the mean of many is a prediction. A state's shares are as the DFT code divides it among the atoms, and another division would give other shares.", "zero_of_the_shifts": "The blank only adds HfO₂ to HfO₂, which should shift nothing, yet its vacuum step lies 0.21 ± 0.05 V from that of the stack with no layer, for an unknown cause. So the zero of these shifts is unsure by about that much, and those from the blank were mostly more negative than the measured ones.", "threshold_shift_of_all_cells_V": {"mean": -0.886, "standard_error": 0.075, "cells": 119, "mean_from_the_stack_with_no_layer": -0.658}, "r2SCAN": {"vacuum_step_hafnia_less_silica_eV": -0.512, "slab_gap_eV": 1.854, "highest_filled_state_shares": {"O": 0.96, "Si": 0.0, "Hf": 0.04, "Ce": 0.0, "Cs": 0.0}, "lowest_empty_state_shares": {"O": 0.04, "Si": 0.0, "Hf": 0.01, "Ce": 0.96, "Cs": 0.0}, "threshold_shift_V": -0.57, "largest_force_left_eV_per_angstrom": 0.096, "dopants": {"Ce": {"effective_coordination_number": 4.4, "oxygen_bond_angstrom": 2.175, "share_of_its_oxygens_on_Si": 0.3, "share_of_its_oxygens_on_Hf": 0.7}, "Cs": {"effective_coordination_number": 5.97, "oxygen_bond_angstrom": 3.163, "share_of_its_oxygens_on_Si": 0.77, "share_of_its_oxygens_on_Hf": 0.38}}, "Si_O_Si_bridges": 45, "oxygens_on_one_Si": 6, "O_O_bonds": 0}, "structure_from_the_learned_potentials": {"cell_angstrom": [10.5, 10.5, 29.0], "elements": "O O Si Si Si Si O Si O O O Si O O O O O O O O Si Si Si Si O O O O O O O Si O O O O O O Si O Si O O O Si Si Si Si O O Si Si Si O O O Si O O O O O O Si Si Si O O O O O O Hf O O O Hf O Hf O O Hf Hf O Hf O O O O Hf O Hf Hf O O O O O O O O O O O O O O O O Hf O O Hf Hf O Hf O O O O Hf Hf Hf O Hf Hf Hf Hf O O O O O O Hf O O O O Hf Hf O O Hf O O Ce Cs Cs Ce O O O", "tags": "010000111110011101010010010000100010011011011011111011111011000100110000112111222221222122211122112221212111111212222112121212211211222112112121111111111", "positions_angstrom": [[1.488, 1.186, 7.265], [3.329, 1.3, 10.352], [5.208, 3.607, 6.609], [2.001, 6.512, 8.83], [0.108, 1.765, 7.96], [2.524, 10.424, 7.039], [2.749, 2.76, 16.709], [10.11, 1.294, 10.862], [2.016, 3.358, 11.701], [3.15, 1.52, 13.015], [6.196, 5.875, 12.536], [10.142, 4.735, 8.26], [2.964, 9.984, 8.558], [8.253, 7.754, 10.573], [4.777, 9.669, 10.601], [5.551, 0.62, 12.759], [0.076, 7.246, 5.466], [1.234, 5.846, 17.245], [6.92, 10.474, 6.478], [5.082, 2.189, 14.802], [5.449, 0.636, 6.812], [6.545, 5.991, 6.751], [6.735, 7.182, 13.359], [3.738, 6.014, 6.474], [5.057, 3.62, 8.226], [3.937, 4.519, 12.944], [7.717, 6.801, 5.995], [5.443, 2.107, 6.132], [2.614, 6.814, 5.642], [1.752, 9.341, 6.108], [2.202, 7.156, 10.271], [5.653, 4.68, 9.289], [9.348, 0.839, 7.45], [1.266, 7.563, 7.834], [7.259, 10.137, 11.15], [9.539, 5.99, 7.439], [3.376, 6.123, 8.059], [5.995, 8.55, 12.792], [8.343, 3.91, 10.65], [9.103, 8.836, 6.581], [5.846, 9.858, 11.815], [0.308, 1.828, 9.525], [10.342, 3.314, 7.479], [1.658, 4.0, 14.428], [4.657, 5.636, 12.004], [9.23, 7.217, 6.395], [2.392, 1.782, 11.63], [4.427, 1.057, 13.882], [4.649, 5.228, 10.42], [8.957, 2.462, 11.232], [2.288, 4.36, 12.984], [4.172, 0.146, 9.437], [1.618, 7.189, 11.802], [9.053, 4.328, 9.314], [8.341, 7.254, 13.117], [10.486, 7.278, 11.544], [8.993, 6.792, 11.677], [7.96, 9.428, 8.675], [1.624, 5.75, 12.542], [9.608, 10.268, 10.603], [6.523, 4.466, 6.183], [3.907, 4.44, 6.046], [3.986, 0.092, 6.292], [8.311, 9.348, 10.231], [1.427, 7.761, 6.217], [8.323, 10.082, 7.248], [6.767, 3.862, 10.269], [3.908, 7.019, 12.223], [5.176, 6.732, 6.284], [1.083, 5.178, 8.87], [6.45, 5.825, 8.402], [5.37, 0.556, 8.431], [5.401, 9.63, 17.962], [4.622, 8.231, 16.514], [7.488, 4.22, 21.712], [9.659, 3.715, 16.274], [2.663, 7.663, 17.234], [9.124, 5.273, 19.752], [7.489, 8.001, 23.091], [0.494, 6.754, 21.509], [3.989, 4.226, 21.721], [5.739, 5.336, 21.995], [3.987, 8.004, 23.097], [9.481, 7.667, 19.04], [5.739, 0.092, 22.004], [0.489, 4.225, 21.721], [9.238, 1.455, 23.484], [2.557, 7.11, 15.304], [2.238, 1.46, 23.491], [3.988, 2.756, 23.115], [5.739, 1.457, 23.481], [0.545, 5.985, 19.183], [8.596, 3.976, 17.928], [4.173, 2.993, 18.717], [2.239, 9.152, 23.528], [2.239, 3.904, 23.534], [5.512, 4.666, 16.158], [7.608, 5.739, 17.62], [9.235, 3.9, 23.533], [0.492, 9.479, 21.711], [3.981, 1.507, 21.528], [4.014, 6.103, 17.873], [2.237, 6.71, 23.474], [0.958, 8.817, 16.856], [7.487, 1.502, 21.526], [7.279, 10.352, 17.662], [8.818, 2.643, 19.408], [5.935, 5.392, 19.892], [2.007, 0.743, 19.9], [4.992, 2.857, 16.705], [6.303, 7.82, 18.433], [3.977, 6.755, 21.511], [4.106, 4.822, 19.388], [0.491, 8.002, 23.096], [5.741, 9.148, 23.523], [2.239, 0.098, 22.009], [7.489, 9.475, 21.705], [1.694, 7.646, 19.108], [3.931, 10.253, 14.671], [3.987, 9.479, 21.711], [7.688, 6.795, 19.41], [0.488, 2.755, 23.116], [2.904, 1.141, 18.138], [9.24, 6.705, 23.463], [0.228, 2.021, 19.519], [9.239, 5.336, 21.995], [2.238, 5.342, 22.0], [5.802, 6.507, 16.777], [5.793, 0.116, 19.791], [5.742, 3.902, 23.534], [6.951, 2.718, 17.709], [0.816, 1.139, 17.802], [5.737, 6.708, 23.462], [0.49, 1.507, 21.528], [7.489, 2.753, 23.112], [2.221, 5.143, 19.949], [9.34, 0.278, 19.789], [9.237, 9.145, 23.521], [0.424, 3.811, 18.532], [7.442, 1.106, 19.135], [9.24, 0.092, 22.004], [1.909, 8.48, 12.725], [7.487, 6.748, 21.507], [1.159, 4.004, 16.391], [0.886, 1.101, 11.844], [6.367, 7.083, 14.9], [0.415, 9.364, 18.723], [10.207, 9.6, 14.327], [7.654, 3.473, 14.079], [3.663, 8.228, 14.076], [4.749, 0.895, 17.225], [8.719, 5.17, 11.638], [3.207, 9.617, 18.131]]}, "structure_after_r2SCAN": {"cell_angstrom": [10.5, 10.5, 29.0], "elements": "O O Si Si Si Si O Si O O O Si O O O O O O O O Si Si Si Si O O O O O O O Si O O O O O O Si O Si O O O Si Si Si Si O O Si Si Si O O O Si O O O O O O Si Si Si O O O O O O Hf O O O Hf O Hf O O Hf Hf O Hf O O O O Hf O Hf Hf O O O O O O O O O O O O O O O O Hf O O Hf Hf O Hf O O O O Hf Hf Hf O Hf Hf Hf Hf O O O O O O Hf O O O O Hf Hf O O Hf O O Ce Cs Cs Ce O O O", "tags": "010000111110011101010010010000100010011011011011111011111011000100110000112111222221222122211122112221212111111212222112121212211211222112112121111111111", "positions_angstrom": [[1.488, 1.186, 7.265], [3.341, 1.291, 10.354], [5.208, 3.607, 6.609], [2.001, 6.512, 8.83], [0.108, 1.765, 7.96], [2.524, 10.424, 7.039], [2.614, 2.414, 16.67], [10.089, 1.292, 10.863], [2.027, 3.335, 11.677], [3.102, 1.471, 13.021], [6.161, 5.824, 12.45], [10.142, 4.735, 8.26], [2.964, 9.984, 8.558], [8.282, 7.732, 10.56], [4.748, 9.615, 10.57], [5.464, 0.488, 12.773], [0.076, 7.246, 5.466], [1.144, 5.517, 17.232], [6.92, 10.474, 6.478], [5.017, 1.962, 14.84], [5.449, 0.636, 6.812], [6.545, 5.991, 6.751], [6.685, 7.084, 13.347], [3.738, 6.014, 6.474], [5.057, 3.62, 8.226], [3.914, 4.492, 12.958], [7.717, 6.801, 5.995], [5.443, 2.107, 6.132], [2.614, 6.814, 5.642], [1.752, 9.341, 6.108], [2.153, 7.15, 10.277], [5.653, 4.68, 9.289], [9.348, 0.839, 7.45], [1.266, 7.563, 7.834], [7.209, 10.054, 11.171], [9.539, 5.99, 7.439], [3.376, 6.123, 8.059], [5.938, 8.456, 12.812], [8.344, 3.917, 10.654], [9.103, 8.836, 6.581], [5.786, 9.752, 11.814], [0.287, 1.817, 9.525], [10.342, 3.314, 7.479], [1.622, 3.866, 14.409], [4.607, 5.586, 11.966], [9.23, 7.217, 6.395], [2.383, 1.756, 11.623], [4.326, 0.887, 13.887], [4.596, 5.168, 10.391], [8.944, 2.462, 11.235], [2.262, 4.306, 12.991], [4.172, 0.146, 9.437], [1.618, 7.151, 11.829], [9.055, 4.33, 9.317], [8.285, 7.224, 13.121], [10.478, 7.279, 11.622], [8.987, 6.784, 11.7], [7.96, 9.428, 8.675], [1.598, 5.699, 12.553], [9.563, 10.275, 10.618], [6.523, 4.466, 6.183], [3.907, 4.44, 6.046], [3.986, 0.092, 6.292], [8.29, 9.33, 10.236], [1.427, 7.761, 6.217], [8.323, 10.082, 7.248], [6.77, 3.872, 10.263], [3.861, 6.967, 12.168], [5.176, 6.732, 6.284], [1.083, 5.178, 8.87], [6.45, 5.825, 8.402], [5.37, 0.556, 8.431], [5.297, 9.307, 17.934], [4.521, 7.928, 16.472], [7.356, 3.805, 21.69], [9.558, 3.389, 16.223], [2.544, 7.34, 17.228], [8.992, 4.883, 19.721], [7.356, 7.586, 23.069], [0.361, 6.339, 21.487], [3.856, 3.81, 21.699], [5.607, 4.921, 21.973], [3.854, 7.589, 23.074], [9.353, 7.287, 19.038], [5.606, -0.323, 21.981], [0.356, 3.81, 21.699], [9.106, 1.04, 23.461], [2.462, 6.858, 15.272], [2.105, 1.045, 23.469], [3.856, 2.341, 23.093], [5.606, 1.042, 23.459], [0.415, 5.635, 19.168], [8.496, 3.621, 17.898], [3.996, 2.712, 18.708], [2.106, 8.737, 23.506], [2.106, 3.489, 23.512], [5.377, 4.381, 16.169], [7.498, 5.383, 17.583], [9.102, 3.485, 23.511], [0.359, 9.064, 21.689], [3.848, 1.092, 21.506], [3.917, 5.827, 17.869], [2.104, 6.294, 23.452], [0.814, 8.459, 16.851], [7.354, 1.087, 21.504], [7.156, 10.05, 17.637], [8.71, 2.278, 19.376], [5.823, 5.031, 19.861], [1.87, 0.352, 19.862], [4.881, 2.564, 16.745], [6.22, 7.492, 18.402], [3.844, 6.34, 21.488], [3.965, 4.54, 19.379], [0.358, 7.587, 23.074], [5.608, 8.733, 23.501], [2.106, -0.317, 21.986], [7.356, 9.06, 21.682], [1.578, 7.306, 19.101], [3.77, 10.089, 14.641], [3.854, 9.064, 21.689], [7.555, 6.409, 19.394], [0.356, 2.34, 23.093], [2.775, 0.806, 18.112], [9.107, 6.29, 23.441], [0.111, 1.668, 19.512], [9.106, 4.921, 21.973], [2.106, 4.927, 21.978], [5.712, 6.21, 16.751], [5.673, -0.271, 19.772], [5.609, 3.487, 23.512], [6.832, 2.401, 17.705], [0.666, 0.779, 17.788], [5.604, 6.293, 23.439], [0.358, 1.092, 21.506], [7.356, 2.338, 23.089], [2.077, 4.794, 19.931], [9.208, -0.093, 19.774], [9.105, 8.73, 23.499], [0.301, 3.458, 18.493], [7.318, 0.768, 19.139], [9.108, -0.323, 21.982], [1.922, 8.429, 12.767], [7.354, 6.333, 21.485], [1.057, 3.701, 16.36], [0.87, 1.088, 11.829], [6.296, 6.846, 14.87], [0.267, 9.006, 18.719], [10.323, 9.671, 14.366], [7.435, 3.408, 14.043], [3.618, 8.02, 14.134], [4.645, 0.603, 17.255], [8.724, 5.163, 11.648], [3.094, 9.282, 18.076]]}, "run_times": ["melt and quench of 2 cells with the learned potential PET-MAD, 64 runs (153 atoms): 3,071 to 5,132 s each on 4 vCPUs (AMD EPYC, Intel Xeon).", "r²SCAN relaxation, 125 runs (153 atoms): 310 to 4,930 s each on 16 vCPUs (AMD EPYC, Intel Xeon).", "HSE06 single point, 4 runs (153 atoms): 398 to 984 s each on 16 vCPUs (AMD EPYC, Intel Xeon).", "r²SCAN relaxation, with no result as it passed its time limit: 21,604 s on 16 vCPUs (AMD EPYC)."]}